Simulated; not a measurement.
{"material": "amorphous SiO₂/largely crystalline HfO₂ with an oxide layer of 75% In and 25% Ge", "family": "dipole layers between amorphous silica and largely crystalline hafnia", "design": {"dopant": "Ge", "codopant": "In", "share": 75}, "added_cations_1e14_per_cm2": {"Ge": 1.81, "In": 5.44}, "method": "Learned potentials made this structure. NEP89 quenched the two films, and PET-MAD relaxed them, and then, with every mass set to 25 u, melted the middle of the stack at 5000 K, held it at 3200 K for 4.5 ps, cooled it to 1400 K in 9 ps and then to 100 K, and relaxed it. r²SCAN at 500 eV (PAW, Γ point, dipole correction) then relaxed it for up to 12 steps, towards 0.12 eV/Å. Atoms tagged 0 stayed where the potentials put them, and those tagged 2 moved as one body. The undoped stacks' and crystalline oxides' values were calculated beforehand in the DFT code, with the same PAW files. A threshold shift is the vacuum step of a blank, which is the same stack with a layer of HfO₂, less this stack's.", "check_against_measurements": "This method missed its check: for six elements, differences between mean shifts were 0.32 V off, where 0.25 was allowed and predicting no change gives 0.44. That supports a large change's direction, and not its size. The other quantities are unchecked. No measured shift was compared for Ge. No measured shift was compared for In.", "limits": "There is no silicon channel, gate metal or fixed charge, and the layer was put at the interface by hand. The potentials have no explicit long-range electrostatics. PET-MAD's energies favour large dipoles more than r²SCAN's do, so it probably exaggerates differences between layers. The slab's free faces can set its gap. The melt's height is fixed by an assumed volume for each oxide, which the added thickness mostly repeats.", "note": "This is one small glass. Its step scatters from glass to glass by 0.6 to 1.2 V, depending on the layer, so only the mean of many is a prediction. A state's shares are as the DFT code divides it among the atoms, and another division would give other shares.", "zero_of_the_shifts": "The blank only adds HfO₂ to HfO₂, which should shift nothing, yet its vacuum step lies 0.26 ± 0.05 V from that of the stack with no layer, for an unknown cause. So the zero of these shifts is unsure by about that much, and those from the blank were mostly more negative than the measured ones. This layer's mean shift is negative from the blank and positive from the stack with no layer, so the calculation doesn't show which way it moves a threshold.", "threshold_shift_of_all_cells_V": {"mean": -0.143, "standard_error": 0.076, "cells": 127, "mean_from_the_stack_with_no_layer": 0.118}, "r2SCAN": {"vacuum_step_hafnia_less_silica_eV": -1.483, "slab_gap_eV": 3.188, "highest_filled_state_shares": {"O": 0.94, "Si": 0.0, "Hf": 0.05, "In": 0.01, "Ge": 0.0}, "lowest_empty_state_shares": {"O": 0.58, "Si": 0.05, "Hf": 0.04, "In": 0.31, "Ge": 0.02}, "threshold_shift_V": -0.11, "largest_force_left_eV_per_angstrom": 0.062, "dopants": {"Ge": {"effective_coordination_number": 4.39, "oxygen_bond_angstrom": 1.785, "share_of_its_oxygens_on_Si": 0.44, "share_of_its_oxygens_on_Hf": 0.67}, "In": {"effective_coordination_number": 4.65, "oxygen_bond_angstrom": 2.117, "share_of_its_oxygens_on_Si": 0.4, "share_of_its_oxygens_on_Hf": 0.64}}, "Si_O_Si_bridges": 40, "oxygens_on_one_Si": 16, "O_O_bonds": 0}, "structure_from_the_learned_potentials": {"cell_angstrom": [10.5, 10.5, 29.0], "elements": "O O O Si O Si O Si O O O Si Si O Si O Si O O Si O O O Si Si O O O Si Si O Si O Si O Si O Si O Si O O Si O Si O O O O Si O O O O O O O O O O Si O Si O Si O O O O O Si O O O O O Hf O Hf Hf Hf Hf O O O O Hf O O Hf O O Hf O O Hf O O Hf O O O Hf O O O O Hf O Hf Hf O O O Hf O Hf O Hf O Hf O O Hf O O O O O O O O O O Hf Hf O Hf O Hf O O Hf O In O O O In In O O In O Ge O O In O O Ge In O O O", "tags": "000101100101110000010110110111000110101010011011010010101100001101010001111121112211212122222212221121112121221222111212111222212112112122122112111111111111111111111", "positions_angstrom": [[5.747, 2.725, 7.631], [1.735, 3.892, 5.662], [0.318, 4.396, 7.809], [6.184, 3.14, 9.133], [6.294, 5.914, 7.491], [3.716, 4.598, 10.636], [2.496, 4.666, 9.55], [0.259, 4.372, 6.181], [9.318, 0.576, 5.4], [6.64, 5.082, 12.177], [5.131, 6.697, 5.395], [9.672, 9.849, 10.794], [0.914, 4.96, 9.258], [4.128, 10.381, 18.048], [8.843, 1.992, 6.061], [10.344, 5.91, 5.778], [7.461, 5.685, 8.593], [9.013, 8.357, 6.04], [1.593, 8.544, 7.764], [6.734, 9.07, 10.966], [6.5, 4.325, 5.44], [5.646, 9.026, 9.756], [7.528, 7.756, 18.096], [5.953, 2.95, 6.042], [1.447, 8.108, 9.327], [6.34, 7.796, 11.92], [3.918, 0.04, 8.627], [10.494, 4.285, 10.395], [9.994, 5.233, 14.874], [4.22, 8.948, 8.99], [9.634, 3.344, 5.571], [9.035, 6.769, 6.242], [1.346, 0.962, 8.433], [3.527, 2.563, 16.015], [8.18, 2.255, 12.27], [6.416, 5.857, 5.862], [0.436, 8.989, 10.265], [2.049, 9.017, 6.282], [6.636, 1.92, 10.101], [10.226, 0.905, 8.464], [7.032, 6.411, 9.951], [4.352, 7.884, 7.734], [3.193, 3.701, 6.39], [0.876, 6.597, 9.335], [6.086, 6.291, 11.285], [0.735, 9.336, 5.424], [2.965, 8.386, 9.888], [4.504, 6.024, 10.941], [9.304, 1.963, 7.63], [6.845, 1.574, 11.664], [8.743, 6.346, 7.815], [9.842, 10.011, 7.737], [9.915, 4.48, 16.315], [4.4, 3.028, 5.477], [8.3, 9.046, 10.474], [3.531, 5.275, 6.871], [4.903, 3.762, 9.881], [3.135, 3.963, 11.994], [7.236, 1.981, 5.726], [2.794, 10.474, 6.389], [9.833, 9.723, 6.137], [7.792, 6.409, 5.287], [0.135, 0.469, 13.526], [6.895, 0.22, 14.853], [3.943, 6.858, 6.497], [9.744, 0.821, 10.019], [7.516, 4.09, 8.91], [8.446, 5.714, 14.583], [2.828, 7.73, 5.684], [3.059, 2.506, 7.512], [2.815, 0.906, 7.742], [6.673, 10.462, 11.797], [7.346, 10.351, 17.735], [5.844, 0.175, 19.832], [3.597, 3.929, 15.112], [2.115, 0.195, 19.489], [0.522, 5.586, 23.283], [4.048, 7.855, 18.247], [8.061, 1.073, 16.211], [2.458, 9.211, 18.228], [2.274, 8.251, 22.178], [7.521, 5.587, 23.283], [9.686, 0.2, 17.02], [2.281, 8.04, 20.044], [7.523, 6.839, 21.699], [5.887, 7.953, 20.05], [9.272, 8.25, 22.181], [5.718, 2.655, 19.892], [7.52, 4.115, 21.895], [5.769, 2.999, 22.185], [0.521, 9.366, 21.895], [9.27, 4.439, 23.71], [7.523, 0.335, 23.289], [7.52, 1.588, 21.707], [0.88, 9.697, 14.171], [0.522, 0.334, 23.289], [5.776, 9.688, 23.71], [2.272, 4.437, 23.712], [9.2, 3.905, 18.106], [2.398, 2.651, 20.083], [7.524, 9.368, 21.892], [7.736, 2.384, 17.766], [7.481, 6.435, 19.623], [9.221, 0.149, 19.608], [5.767, 1.631, 23.661], [7.449, 4.997, 17.986], [2.27, 6.879, 23.65], [0.612, 6.744, 19.639], [5.772, 6.882, 23.652], [4.02, 5.587, 23.281], [3.918, 6.381, 19.643], [4.018, 4.114, 21.893], [9.27, 9.686, 23.713], [9.273, 1.629, 23.661], [4.307, 6.884, 16.347], [0.522, 8.143, 18.016], [9.123, 9.089, 18.257], [2.269, 1.627, 23.663], [0.68, 8.356, 15.641], [5.769, 4.441, 23.707], [3.923, 1.408, 19.527], [5.717, 5.425, 19.916], [2.564, 7.81, 16.137], [2.27, 2.996, 22.188], [0.521, 6.838, 21.697], [4.022, 6.839, 21.697], [2.274, 9.685, 23.708], [4.325, 1.382, 15.193], [9.274, 6.88, 23.655], [9.708, 10.294, 12.363], [5.801, 6.063, 15.199], [0.521, 1.587, 21.706], [2.129, 5.524, 19.483], [4.07, 2.601, 17.565], [9.27, 2.999, 22.186], [5.743, 9.171, 18.406], [4.019, 1.588, 21.705], [5.774, 8.251, 22.178], [9.246, 7.953, 20.034], [4.024, 0.334, 23.288], [4.026, 9.367, 21.894], [9.155, 2.823, 19.979], [7.523, 1.282, 19.588], [0.522, 4.114, 21.895], [6.707, 4.59, 14.098], [9.526, 5.502, 19.303], [0.25, 2.374, 17.738], [1.93, 2.203, 15.676], [5.654, 3.983, 18.276], [2.113, 3.466, 13.664], [4.304, 5.458, 17.702], [0.09, 4.223, 13.676], [9.961, 3.066, 11.849], [5.684, 8.341, 16.406], [5.843, 1.526, 14.376], [9.932, 1.252, 14.881], [0.915, 1.743, 12.798], [0.51, 1.531, 19.649], [9.164, 8.351, 16.129], [5.657, 2.074, 12.725], [0.629, 1.194, 16.433], [7.448, 7.255, 15.868], [0.45, 6.532, 14.892], [6.861, 2.802, 15.157], [1.583, 10.225, 16.682]]}, "structure_after_r2SCAN": {"cell_angstrom": [10.5, 10.5, 29.0], "elements": "O O O Si O Si O Si O O O Si Si O Si O Si O O Si O O O Si Si O O O Si Si O Si O Si O Si O Si O Si O O Si O Si O O O O Si O O O O O O O O O O Si O Si O Si O O O O O Si O O O O O Hf O Hf Hf Hf Hf O O O O Hf O O Hf O O Hf O O Hf O O Hf O O O Hf O O O O Hf O Hf Hf O O O Hf O Hf O Hf O Hf O O Hf O O O O O O O O O O Hf Hf O Hf O Hf O O Hf O In O O O In In O O In O Ge O O In O O Ge In O O O", "tags": "000101100101110000010110110111000110101010011011010010101100001101010001111121112211212122222212221121112121221222111212111222212112112122122112111111111111111111111", "positions_angstrom": [[5.747, 2.725, 7.631], [1.735, 3.892, 5.662], [0.318, 4.396, 7.809], [6.209, 3.132, 9.113], [6.294, 5.914, 7.491], [3.755, 4.591, 10.573], [2.545, 4.688, 9.482], [0.259, 4.372, 6.181], [9.318, 0.576, 5.4], [6.706, 4.987, 12.008], [5.131, 6.697, 5.395], [9.647, 9.765, 10.708], [0.949, 4.933, 9.243], [4.434, 9.948, 17.722], [8.843, 1.992, 6.061], [10.344, 5.91, 5.778], [7.461, 5.685, 8.593], [9.013, 8.357, 6.04], [1.593, 8.544, 7.764], [6.744, 9.01, 10.919], [6.5, 4.325, 5.44], [5.626, 9.013, 9.752], [7.812, 7.298, 17.761], [5.953, 2.95, 6.042], [1.461, 8.069, 9.31], [6.368, 7.76, 11.907], [3.918, 0.04, 8.627], [10.571, 4.196, 10.365], [10.256, 4.879, 14.628], [4.209, 8.944, 8.983], [9.634, 3.344, 5.571], [9.035, 6.769, 6.242], [1.346, 0.962, 8.433], [3.762, 2.143, 15.75], [8.238, 2.269, 12.176], [6.416, 5.857, 5.862], [0.441, 8.964, 10.211], [2.049, 9.017, 6.282], [6.671, 1.873, 10.018], [10.226, 0.905, 8.464], [7.028, 6.461, 9.909], [4.352, 7.884, 7.734], [3.193, 3.701, 6.39], [0.876, 6.57, 9.339], [6.114, 6.254, 11.255], [0.735, 9.336, 5.424], [2.964, 8.366, 9.884], [4.524, 6.017, 10.918], [9.304, 1.963, 7.63], [6.924, 1.533, 11.566], [8.743, 6.346, 7.815], [9.842, 10.011, 7.737], [10.291, 4.211, 16.105], [4.4, 3.028, 5.477], [8.283, 8.985, 10.347], [3.531, 5.275, 6.871], [4.936, 3.755, 9.837], [3.196, 3.878, 11.883], [7.236, 1.981, 5.726], [2.794, 10.474, 6.389], [9.833, 9.723, 6.137], [7.792, 6.409, 5.287], [0.318, 0.193, 13.296], [7.131, -0.131, 14.539], [3.943, 6.858, 6.497], [9.742, 0.798, 10.02], [7.516, 4.09, 8.91], [8.683, 5.228, 14.321], [2.828, 7.73, 5.684], [3.059, 2.506, 7.512], [2.815, 0.906, 7.742], [6.74, 10.426, 11.72], [7.641, 9.904, 17.394], [6.168, -0.297, 19.499], [3.902, 3.493, 14.853], [2.415, -0.254, 19.14], [0.838, 5.124, 22.926], [4.332, 7.423, 17.876], [8.335, 0.64, 15.915], [2.759, 8.781, 17.863], [2.589, 7.788, 21.822], [7.837, 5.125, 22.926], [9.993, -0.305, 16.631], [2.583, 7.594, 19.684], [7.839, 6.377, 21.343], [6.164, 7.483, 19.695], [9.588, 7.788, 21.824], [6.038, 2.204, 19.526], [7.836, 3.653, 21.539], [6.085, 2.537, 21.828], [0.837, 8.903, 21.539], [9.586, 3.977, 23.354], [7.839, -0.128, 22.932], [7.836, 1.126, 21.351], [1.056, 9.389, 13.856], [0.838, -0.129, 22.933], [6.092, 9.225, 23.354], [2.588, 3.975, 23.356], [9.517, 3.491, 17.811], [2.704, 2.196, 19.729], [7.84, 8.906, 21.535], [8.082, 1.944, 17.457], [7.774, 5.974, 19.28], [9.527, -0.295, 19.236], [6.082, 1.169, 23.305], [7.764, 4.549, 17.652], [2.586, 6.417, 23.294], [0.92, 6.312, 19.279], [6.087, 6.42, 23.296], [4.336, 5.124, 22.924], [4.227, 5.942, 19.274], [4.334, 3.651, 21.536], [9.586, 9.223, 23.357], [9.589, 1.167, 23.305], [4.567, 6.473, 15.978], [0.81, 7.723, 17.639], [9.407, 8.627, 17.91], [2.585, 1.165, 23.307], [0.928, 7.991, 15.31], [6.085, 3.979, 23.35], [4.225, 0.968, 19.184], [6.015, 4.959, 19.561], [2.82, 7.424, 15.784], [2.585, 2.534, 21.831], [0.837, 6.376, 21.341], [4.338, 6.377, 21.341], [2.59, 9.222, 23.352], [4.503, 0.902, 14.961], [9.59, 6.418, 23.298], [9.672, 10.143, 12.282], [6.051, 5.616, 14.872], [0.837, 1.124, 21.349], [2.431, 5.098, 19.081], [4.323, 2.17, 17.285], [9.586, 2.536, 21.83], [6.033, 8.719, 18.059], [4.334, 1.126, 21.349], [6.09, 7.788, 21.822], [9.56, 7.517, 19.68], [4.34, -0.128, 22.932], [4.342, 8.904, 21.538], [9.472, 2.375, 19.657], [7.821, 0.829, 19.252], [0.838, 3.651, 21.539], [6.929, 4.095, 13.775], [9.816, 5.063, 19.029], [0.506, 1.939, 17.42], [2.163, 1.838, 15.39], [5.963, 3.537, 17.894], [2.317, 3.098, 13.492], [4.636, 5.043, 17.344], [0.328, 3.825, 13.488], [10.139, 2.798, 11.69], [5.969, 7.917, 16.054], [6.031, 1.174, 14.222], [10.168, 0.993, 14.637], [1.112, 1.414, 12.516], [0.806, 1.059, 19.306], [9.411, 7.899, 15.788], [5.788, 2.03, 12.68], [0.892, 0.777, 16.127], [7.706, 6.785, 15.536], [0.678, 6.198, 14.522], [7.019, 2.42, 15.065], [1.917, 9.856, 16.338]]}, "run_times": ["melt and quench of 2 cells with the learned potential PET-MAD, 64 runs (165 atoms): 2,403 to 6,592 s each on 4 vCPUs (AMD EPYC, Intel Xeon).", "r²SCAN relaxation, 128 runs (165 atoms): 144 to 1,420 s each on 16 vCPUs (AMD EPYC, Intel Xeon).", "HSE06 single point, 4 runs (165 atoms): 436 to 690 s each on 16 vCPUs (AMD EPYC, Intel Xeon)."]}